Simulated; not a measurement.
{"formula": "C13H10ClI2N", "space_group": "C2/c", "property": "effective masses", "method": {"name": "r²SCAN+rVV10 without spin–orbit coupling or phonons, as the bare bands' conductivity masses, averaged over each edge's carriers at 300 K", "program": "The DFT code and BoltzTraP2 26.3.1", "known_error": "We have no test on crystals of molecules, whose masses depend strongly on the functional, and whose real carriers often hop as small polarons."}, "notes": ["A carrier's mass is the harmonic mean over directions.", "The distance to the next band is the least at one k-point, among the states within 0.1 eV of the edge.", "Spin–orbit coupling on its heavy atoms can change the masses markedly.", "Values are capped at 50 mₑ. A heavier mass is only rough, and the interpolation's noise can make it far too light.", "Coordinates of k are in the reciprocal axes of the conventional cell.", "The remaining notes are on the crystal's structure and ground state.", "With spin–orbit coupling a gap in r²SCAN+rVV10 is usually too narrow, so it needn't be nearer the real one than the gap without."], "caution": "Some of these results are doubtful; see the notes after them.", "values": {"electron_mass_mₑ": 1.8, "electron_masses_by_direction_mₑ": {"at 13° from the normal to the bc plane": 0.73, "at 13° from c": 3.2, "along b": "over 50"}, "electron_density_of_states_mass_mₑ": 3.6, "effective_density_of_conduction_states_at_300_K_per_cm3": 1.7e+20, "conduction_bottom_at": "zone-boundary point k = (0.5, 0.5, 0)", "distance_to_the_next_conduction_band_eV": 0.11, "hole_mass_mₑ": 2.9, "hole_masses_by_direction_mₑ": {"at 19° from c": 1.1, "at 19° from the normal to the bc plane": 8.0, "along b": "over 50"}, "hole_density_of_states_mass_mₑ": 8.4, "effective_density_of_valence_states_at_300_K_per_cm3": 6.1e+20, "valence_top_at": "near k = (0.75, 0.08, −0.33)", "distance_to_the_next_valence_band_eV": 0.0}, "structure": {"cell": {"a": 10.072, "b": 17.992, "c": 8.808, "beta": 122.33}, "sites": [["C", "4e", 0, 0.0606, 0.25], ["C", "8f", 0.1067, 0.0225, 0.4067], ["C", "8f", 0.107, 0.0569, 0.9027], ["C", "8f", 0.1788, 0.4401, 0.791], ["C", "8f", 0.1796, 0.4814, 0.2828], ["C", "8f", 0.2163, 0.0592, 0.5692], ["C", "8f", 0.217, 0.0977, 0.055], ["H", "4e", 0, 0.1209, 0.25], ["H", "4e", 0, 0.8496, 0.25], ["H", "8f", 0.0942, 0.4084, 0.6739], ["H", "8f", 0.096, 0.453, 0.159], ["H", "8f", 0.2154, 0.1195, 0.5727], ["H", "8f", 0.2193, 0.1579, 0.0496], ["N", "4e", 0, 0.9077, 0.25], ["I", "8f", 0.0005, 0.2757, 0.092], ["Cl", "4e", 0, 0.7365, 0.25]], "relaxed_in": "r²SCAN+rVV10", "starting_structure": "a measured one from the Crystallography Open Database"}, "ground_state": {"method": "r²SCAN+rVV10", "program": "dft", "energy_above_hull_meV_per_atom": 158, "magnetic_order": "none"}, "notes_on_the_results": {"notes": ["Electrons, whose edge lies at the zone-boundary point k = (0.5, 0.5, 0): 0.73 mₑ at 13° from the normal to the bc plane, 3.19 at 13° from c and 410 along b, with a harmonic mean of 1.78. Their density-of-states mass, with all bands and valleys, is 3.63 mₑ. At the edge's own wavevector, the next band lies 0.27 eV higher. Among the states within 0.1 eV of the edge, that vertical distance falls to about 0.11 eV.", "Holes, whose edge lies at a point near k = (0.75, 0.08, −0.33): 1.08 mₑ at 19° from c, 8.01 at 19° from the normal to the bc plane and 220 along b, with a harmonic mean of 2.85. Their density-of-states mass, with all bands and valleys, is 8.38 mₑ. At the edge's own wavevector, the next band lies 0.15 eV lower. Among the states within 0.1 eV of the edge, that vertical distance falls to zero.", "HSE06 puts the valence top at zone-boundary point k = (0.5, 0.5, −0.5), so the holes' masses may differ from these.", "The remaining notes are on the crystal's structure and ground state.", "In our tests on crystals of molecules, so narrow a gap in r²SCAN+rVV10 was typically 25 to 40% narrower than HSE06's, which may itself be too narrow."]}, "run_times": {"this_property": ["r²SCAN+rVV10 single point with band energies, 7 runs (54 atoms, 16 k-points): from 10 s (bands at 2 k-points) to 93 s (bands at 320 k-points) on 16 vCPUs, summing to 5.6 min.", "BoltzTraP2, band interpolation and Boltzmann transport (54 atoms, 10 bands, 618 irreducible k-points): 21 s on 4 vCPUs (AMD EPYC).", "Together these used 91 vCPU-minutes."]}}